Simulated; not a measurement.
{"formula": "KSi2P3", "space_group": "C2/c", "property": "the band gap in LAK, TASK, mTASK or HLE17, semilocal stand-ins for a hybrid", "method": {"name": "a meta-GGA made for gaps, starting from the crystal as relaxed in r²SCAN", "program": "VASP 6.6.1", "settings": {"functional": "LAK"}, "run_in": "LAK", "in_general": "Each meta-GGA is self-consistent on the ground state's structure and magnetic order, without spin–orbit coupling. Against measured gaps, our mean signed errors for s–p semiconductors and for insulators over 4.5 eV were: TASK +0.1 and −0.5 eV, mTASK +0.4 and +0.5, LAK −0.2 and −2.4, HLE17 −0.3 and −1.7, and r²SCAN −0.6 and −2.5. All were low for oxides with empty d shells, and TASK averaged −0.7 in oxides and fluorides. VASP gives the levels, and our own scripts find the band edges. Any check in GPAW calls Libxc through a wrapper of our own for LAK and HLE17, and makes some of its PAW files afresh."}, "values": {"band_gap_in_LAK_in_eV": 1.51, "excess_of_the_least_direct_gap_over_the_band_gap_in_LAK_in_eV": 0.08}, "structure": {"cell": {"a": 10.17, "b": 10.169, "c": 21.15, "beta": 96.91}, "sites": [["K", "8f", 0.0791, 0.1877, 0.0678], ["K", "8f", 0.1703, 0.4371, 0.432], ["Si", "4e", 0, 0.0605, 0.25], ["Si", "4e", 0, 0.5643, 0.25], ["Si", "8f", 0.0311, 0.1876, 0.874], ["Si", "8f", 0.2191, 0.4376, 0.6265], ["Si", "8f", 0.2481, 0.1876, 0.75], ["P", "8f", 0.0786, 0.3129, 0.5637], ["P", "8f", 0.1019, 0.4306, 0.185], ["P", "8f", 0.1155, 0.0554, 0.6838], ["P", "8f", 0.1345, 0.1942, 0.3151], ["P", "8f", 0.1487, 0.3197, 0.8162], ["P", "8f", 0.1719, 0.0624, 0.9364]], "relaxed_in": "r²SCAN", "starting_structure": "a measured one from the Crystallography Open Database"}, "notes_on_the_results": {"notes": ["Band gap in LAK, by VASP, on the structure that r²SCAN gave: 1.51 eV, indirect, from a point near k = (0.07, 0.47, 0) to Γ. At their nearest, the two edges' k-points lie 0.29 Å⁻¹ apart. The least direct gap is 1.59 eV, at Γ. Here k is in the reciprocal axes of the conventional cell.", "Band gap in r²SCAN itself, by our DFT code in the ground state: 1.23 eV, indirect, from a point near k = (0.27, 0.27, 0) to Γ."]}, "run_times": {"this_calculation": ["VASP, LAK ground state and band-edge search (48 atoms, 15 k-points): 84 min on 16 vCPUs (Intel Xeon)."]}}